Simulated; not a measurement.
{"formula": "Hf2TiNiPd3As4", "space_group": "Pm", "property": "band gap", "method": {"name": "HSE06, without phonons or spin–orbit coupling, but for the values that name the coupling", "program": "dft", "known_error": "In our tests HSE06 closed several narrow gaps, of up to 0.3 eV, and an optical one of 0.75 eV. A zero can also be false where the real crystal has a lower symmetry."}, "values": {"band_gap_eV": 0.0, "band_gap_with_spin_orbit_eV": 0.0}, "structure": {"cell": {"a": 6.47, "b": 3.849, "c": 7.542, "beta": 90.18}, "sites": [["Hf", "1a", 0, 0, 0], ["Hf", "1b", 0.4277, 0.5, 0.5038], ["Ti", "1a", 0.508, 0, 0.1267], ["Ni", "1b", 0.3329, 0.5, 0.871], ["Pd", "1a", 0.1193, 0, 0.3803], ["Pd", "1a", 0.5924, 0, 0.7562], ["Pd", "1b", 0.8206, 0.5, 0.2579], ["As", "1a", 0.1972, 0, 0.703], ["As", "1a", 0.712, 0, 0.4397], ["As", "1b", 0.2338, 0.5, 0.173], ["As", "1b", 0.7141, 0.5, 0.9386]], "relaxed_in": "r²SCAN", "starting_structure": "a calculated one from the Open Quantum Materials Database"}, "ground_state": {"method": "r²SCAN", "program": "dft", "energy_above_hull_meV_per_atom": 23, "band_gap_eV": 0.0, "band_gap_with_spin_orbit_eV": 0.0, "magnetic_order": "none"}, "notes_on_the_results": {"notes": ["The valence and conduction bands overlap, by at least 0.49 eV.", "When HSE06 is made self-consistent with spin–orbit coupling, any gap is still under 0.05 eV."]}, "run_times": {"this_property": ["HSE06 single point with band energies (11 atoms, 105 k-points, bands at 14 k-points): 1.8 min on 16 vCPUs (Intel Xeon).", "HSE06+SOC single point with band energies (11 atoms, 105 k-points, bands at 3 k-points): 6.0 min on 32 vCPUs (AMD EPYC).", "Together these used 3.7 vCPU-hours."]}}